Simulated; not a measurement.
{"material": "amorphous Zn₅₁Sn₂₈Ga₂₁ oxide", "nominal_atomic_percent": {"Ga": 8.81, "O": 58.07, "Sn": 11.74, "Zn": 21.38}, "how_its_cells_were_made": "The learned potential PET-MAD-S 1.6 cooled 6 melts of about 99 atoms (starting temperature 3200 to 3900 K) at 71 to 85 K/ps, with its pressure corrected to DFT's, to 45% of their starting temperature, and then to 300 K in a few ps. VASP, in r²SCAN+rVV10 without spin, then relaxed each glass's atoms and volume at 0 K. Springs kept the hot anions from pairing. So fast a quench leaves more disorder than a real glass has, and the composition may really crystallise or unmix.", "cell": "Number 4 of 6. One cell's values scatter about the glass's.", "atoms_in_the_cell": {"Ga": 8, "O": 57, "Sn": 12, "Zn": 21}, "structure": {"method": "A learned potential's quench, last relaxed in r²SCAN+rVV10 by our DFT code.", "cubic_cell_side_angstrom": 10.742, "positions_angstrom": {"Ga": [[0.52, 6.62, 8.29], [7.22, 9.74, 9.88], [7.72, 1.84, 0.63], [9.93, 0.57, 3.07], [4.53, 7.28, 10.26], [4.18, 10.04, 10.64], [8.42, 9.76, 7.18], [5.05, 3.15, 5.87]], "O": [[7.02, 8.48, 2.17], [6.39, 2.79, 1.73], [5.38, 10.24, 3.34], [3.91, 4.59, 6.04], [2.96, 8.85, 9.81], [0.9, 3.74, 4.54], [3.3, 3.2, 8.44], [9.62, 6.82, 4.16], [8.71, 5.61, 10.25], [0.64, 6.9, 10.09], [10.38, 0.96, 4.78], [0.62, 1.32, 2.11], [4.45, 8.48, 1.08], [6.39, 7.42, 4.46], [2.62, 0.65, 3.75], [8.32, 1.34, 2.52], [1.08, 4.07, 10.7], [3.18, 3.46, 2.62], [4.18, 7.56, 6.69], [4.39, 6.32, 3.1], [3.92, 1.73, 5.92], [6.27, 6.46, 10.35], [9.42, 1.74, 10.48], [1.24, 8.07, 7.42], [6.83, 5.58, 7.34], [9.51, 9.53, 2.88], [9.66, 7.1, 1.54], [1.02, 6.08, 2.51], [1.52, 5.11, 8.11], [3.09, 6.15, 0.5], [4.31, 0.79, 8.84], [3.49, 8.75, 4.29], [6.89, 0.19, 0.46], [1.48, 0.65, 9.06], [9.01, 3.11, 7.14], [1.25, 2.55, 6.76], [6.3, 3.84, 4.73], [0.79, 8.65, 4.84], [6.97, 2.8, 9.88], [2.45, 10.35, 6.54], [6.05, 2.81, 7.39], [10.11, 10.37, 7.61], [5.47, 9.18, 9.54], [7.1, 5.48, 2.1], [7.47, 0.16, 8.36], [9.89, 4.12, 1.84], [7.25, 8.33, 7.64], [1.45, 6.13, 5.48], [4.07, 6.03, 8.94], [8.27, 8.28, 10.1], [1.46, 8.97, 1.81], [5.55, 10.12, 6.06], [8.9, 3.95, 4.51], [8.81, 9.15, 5.54], [9.59, 6.62, 7.56], [3.67, 0.69, 0.92], [4.45, 3.73, 10.71]], "Sn": [[2.64, 1.4, 7.61], [7.86, 6.68, 8.68], [2.46, 7.84, 5.78], [4.02, 10.66, 4.89], [5.03, 8.21, 3.0], [2.77, 4.73, 9.77], [5.12, 2.62, 9.14], [7.75, 7.03, 0.97], [0.14, 8.05, 2.95], [10.36, 4.99, 3.62], [1.94, 4.37, 6.26], [10.5, 5.54, 0.52]], "Zn": [[2.95, 5.33, 2.34], [7.59, 3.17, 3.25], [2.18, 10.73, 1.99], [4.38, 2.37, 1.63], [5.96, 8.18, 6.15], [8.06, 8.35, 3.95], [0.43, 10.35, 5.85], [5.99, 5.53, 3.8], [10.3, 0.87, 9.06], [10.14, 2.55, 5.75], [1.85, 2.37, 3.47], [2.01, 7.83, 0.42], [7.9, 2.16, 8.26], [7.0, 10.54, 2.38], [4.89, 5.84, 7.24], [7.79, 4.3, 6.21], [6.17, 4.53, 0.67], [1.74, 9.54, 8.51], [5.42, 10.25, 7.89], [0.1, 2.58, 0.79], [10.03, 7.63, 5.93]]}}, "density": {"method": "The volume that VASP's r²SCAN+rVV10 gave after the learned potential's quench.", "known_error": "It was 4% from the measured density (root mean square) in 45 oxide glasses and dense films.", "g_per_cm3": 5.72}, "thermal_conductivity": {"method": "Calculated by the harmonic theory of Allen and Feldman, in r²SCAN+rVV10 without spin, by our plane-wave PAW DFT code. That relaxed the cell's atoms again at its volume, to 0.003 eV/Å, and found its force constants by perturbation theory, at 500 eV and Γ. They were interpolated to 4×4×4 wavevectors, with the long-ranged forces of the Born charges. A mode's diffusivity sums its couplings to the others by the heat flux, and we gave that sum's delta function a Gaussian's standard deviation of 1 meV, which is four spacings of the lower half of the modes. The modes have Bose–Einstein statistics, and the structure is frozen at every temperature. Anharmonicity, the long free paths of sound waves, any electrons' heat and a film's interfaces are left out.", "known_error": "It usually reads low, and it failed its check on films. For about 55 bulk oxide glasses at room temperature, it gave a median 0.8 of the measured value, and 0.65 to 1.1 for eight in ten. About a quarter of those were measured as diffusivities, which we multiplied by our own heat capacities. For 19 oxide and nitride films the median was 0.8 too, but that range was 0.5 to 1.6, and it predicted the changes between one laboratory's films no better than assuming none. In–Zn and In–Ga–Zn oxides read 0.45 to 0.75, and no oxide of Hf or Zr could be checked. Other temperatures are nearly unchecked, and the cold values can be much lower still, as Si₃N₄'s was at 100 K.", "at_300_k_w_per_m_k": 0.755, "along_x_y_and_z_at_300_k_w_per_m_k": [0.733, 0.76, 0.771], "by_temperature_w_per_m_k": {"100 K": 0.434, "150 K": 0.564, "200 K": 0.652, "250 K": 0.712, "300 K": 0.755, "400 K": 0.807, "500 K": 0.835, "600 K": 0.852}}, "dielectric_response": {"method": "Perturbation theory in r²SCAN+rVV10 by our DFT code, on a shifted 2×2×2 mesh, with the ions' part from the harmonic modes at Γ. One soft mode can dominate that part in a cell.", "known_error": "These weren't themselves checked against measurements. In 356 oxide cells both constants were a median 2% above those of a method in VASP, whose static constant erred by about 25% against measured oxides. That one was 1.6 to 1.8 times too high for five of nine films with much La or Zr, and only 0.4 to 0.6 of the four highest measured constants, those of Nb₂O₅, SrTa₂O₆, LaLuO₃ and a bismuth borate.", "electronic_dielectric_constant": 4.0, "static_dielectric_constant": 12.9, "mean_born_charges_e": {"Ga": 2.9, "O": -2.02, "Sn": 3.91, "Zn": 2.15}}, "run_times": ["r²SCAN+rVV10 relaxation, perturbation theory with a field and Allen–Feldman sums in our DFT code (98 atoms): 539 s on 16 vCPUs (AMD EPYC)."]}